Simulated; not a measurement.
{"formula": "Na3PO4", "space_group": "P-42_1c", "property": "Bader charges", "method": {"name": "r²SCAN, with Bader's analysis of the density", "program": "our DFT code", "known_error": "In our tests on over 100 crystals, our DFT code's and VASP's mean charges of an element differed by 0.01 e in the median, and by about 0.3 e at most, in perchlorates, where our DFT code's match a calculation with all the electrons."}, "notes": ["A Bader charge is not an oxidation state: in a salt it's usually smaller, and in an alloy it also counts how the atoms share the space.", "Our own script averages the atoms' charges, and gives any maximum of the density on a bond between two like atoms of a non-metal or metalloid to those atoms.", "The remaining notes are on the crystal's structure and ground state.", "The gap in r²SCAN is typically 20 to 30% too narrow, by our tests."], "structure": {"cell": {"a": 10.798, "c": 6.703}, "sites": [["Na", "2a", 0, 0, 0], ["Na", "2b", 0, 0, 0.5], ["Na", "4d", 0, 0.5, 0.0525], ["Na", "8e", 0.0352, 0.2569, 0.311], ["Na", "8e", 0.2159, 0.7601, 0.042], ["P", "8e", 0.0148, 0.7358, 0.7714], ["O", "8e", 0.0141, 0.2086, 0.9774], ["O", "8e", 0.0812, 0.8331, 0.6391], ["O", "8e", 0.1038, 0.6241, 0.7981], ["O", "8e", 0.1059, 0.3088, 0.6692]], "relaxed_in": "r²SCAN", "starting_structure": "a calculated one from the Materials Project"}, "values": {"mean_charges_e": {"Na": 0.88, "P": 3.84, "O": -1.62}, "mean_basin_volumes_Å3": {"Na": 8.5, "P": 2.9, "O": 17.3}}, "ground_state": {"method": "r²SCAN", "program": "our DFT code", "energy_above_hull_meV_per_atom": 0, "magnetic_order": "none"}, "run_times": {"this_property": ["Our DFT code, r²SCAN single point with Bader charges (64 atoms, 54 k-points): 51 s on 16 vCPUs (AMD EPYC)."]}}